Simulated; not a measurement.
{"formula": "La2Pt4Al3Si", "space_group": "P-4m2", "property": "plasma frequency and Fermi velocity", "method": {"name": "r²SCAN", "program": "The DFT code and BoltzTraP2 26.3.1", "known_error": "In our tests on 28 metals, its plasma frequencies missed the measured ones by 13% in the median and were mostly too high, most of all in the magnets Fe and FeSn, at 1.7 and 2.6 times the measured."}, "notes": ["BoltzTraP2 interpolated the bands from 276 irreducible k-points. The sums over the Fermi surface are at 300 K, without spin–orbit coupling. The plasma frequency is Drude's, unscreened. All electrons are taken to have one mean free path λ, which isn't calculated. Correlations that make electrons heavier are left out."], "values": {"plasma_frequency_eV": 4.2, "rms_fermi_velocity_1e5_m_per_s": 4.97, "resistivity_times_mean_free_path_1e-16_ohm_m2": 14.5, "lowest_plasma_frequency_eV": 2.1, "highest_plasma_frequency_eV": 4.92, "resistivity_times_mean_free_path_along_best_axis_1e-16_ohm_m2": 10.7, "resistivity_times_mean_free_path_along_worst_axis_1e-16_ohm_m2": 51.0}, "structure": {"cell": {"a": 4.329, "c": 10.224}, "sites": [["La", "2g", 0, 0.5, 0.2564], ["Pt", "1a", 0, 0, 0], ["Pt", "1b", 0.5, 0.5, 0], ["Pt", "2g", 0, 0.5, 0.6246], ["Al", "1c", 0.5, 0.5, 0.5], ["Al", "2g", 0, 0.5, 0.8731], ["Si", "1d", 0, 0, 0.5]], "relaxed_in": "r²SCAN", "starting_structure": "a calculated one from the Alexandria database"}, "ground_state": {"method": "r²SCAN", "program": "dft", "energy_above_hull_meV_per_atom": 15, "magnetic_order": "none"}, "notes_on_the_results": {"notes": ["The plasma frequency is 4.92 eV in the ab plane and 2.10 along c, with a root mean square of 4.20. On their own k-mesh, these sums have 0.52 states per eV and atom at the Fermi level.", "The resistivity times λ is 10.7 × 10⁻¹⁶ Ω m² in the ab plane and 51.0 along c, with a harmonic mean of 14.5."]}, "run_times": {"this_property": ["r²SCAN single point with band energies (10 atoms, 256 k-points, bands at 50 k-points): 24 s on 4 vCPUs (AMD EPYC).", "r²SCAN single point with band energies, 4 runs (10 atoms, 256 k-points): from 13 s (bands at 126 k-points) to 27 s (bands at 320 k-points) on 16 vCPUs (AMD EPYC), summing to 86 s.", "BoltzTraP2, band interpolation and Boltzmann transport, 3 runs (10 atoms, 8 bands): from 5 s (126 irreducible k-points) to 26 s (50 irreducible k-points) on 4 vCPUs (Intel Xeon), summing to 43 s.", "Together these used 27 vCPU-minutes."]}}